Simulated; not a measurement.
{"formula": "Tl3AsSe3", "space_group": "R3m", "property": "the elastic constants, and the bulk, shear and Young's moduli", "method": {"name": "small strains, starting from the crystal as relaxed in vdW-DF-cx", "program": "VASP 6.6.1", "run_in": "vdW-DF-cx", "as_run": ["VASP strained the relaxed crystal, in vdW-DF-cx."], "in_general": "The cell is strained slightly along each independent direction, its atoms are relaxed, and the elastic constants are read from the stresses, in the ground state's own method and magnetic order. The moduli are Hill's means for a dense polycrystal at 0 K. They say how a perfect crystal gives at first, and nothing of when it yields or breaks. Our DFT code, VASP or ABINIT gives the forces and stresses, and our own scripts fit the constants to them. Outside our DFT code they also relax the atoms, and they correct VASP's stress for its cutoff."}, "notes": ["VASP strained the relaxed crystal, in vdW-DF-cx."], "values": {"bulk_modulus_in_GPa": 25, "shear_modulus_in_GPa": 8, "Young's_modulus_in_GPa": 22}, "structure": {"cell": {"a": 9.828, "c": 7.053}, "sites": [["Tl", "9b", 0.1279, 0.8721, 0], ["As", "3a", 0, 0, 0.5981], ["Se", "9b", 0.1274, 0.8726, 0.4455]], "relaxed_in": "vdW-DF-cx", "starting_structure": "a calculated one from the Materials Project"}, "notes_on_the_results": {"notes": ["Elastic constants in GPa (atoms relaxed under strains of about 1%, x along a and y in the plane of a and b): C₁₁ = 34.7, C₁₂ = 18.0, C₁₃ = 21.6, C₃₃ = 36.8, C₄₄ = 8.7, C₁₄ = 0.7.", "A polycrystal, by Hill's mean: bulk modulus 25.3 GPa, shear modulus 8.1 GPa, Young's modulus 22.0 GPa, Poisson's ratio 0.36."]}, "run_times": {"this_calculation": ["The learned potential PET-OMat, finite-difference Hessian to precondition DFT's relaxation, 5 runs (7 atoms): 9 to 10 s each on 4 vCPUs (AMD EPYC), summing to 47 s.", "VASP, vdW-DF-cx relaxation in a fixed cell for the elastic constants, 5 runs (7 atoms, 7×7×7 k-mesh): from 2.2 min (2 steps) to 14 min (5 steps) on 16 vCPUs, summing to 47 min.", "VASP, vdW-DF-cx single point for the elastic constants (7 atoms, 7×7×7 k-mesh): 74 s on 16 vCPUs (Intel Xeon).", "Together these used 13 vCPU-hours."]}}